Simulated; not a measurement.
{"material": "Fe(110) on CaF₂(110) (fluorite structure)", "family": "metal films on oxides and halides", "design": {"metal": "Fe(110)", "substrate": "CaF2(110)"}, "interface": "Fe(110) on CaF₂(110) (fluorite structure)", "metal_structure": "bcc", "model": "A clean film on a clean face, at 0 K. It is strained to a common cell with at least six of its atoms to a layer, and never to a smaller one or a multiple of that, even where the two lattices match, so it usually meets the face at many different sites. The work of adhesion is the work to part them, or twice the metal's surface energy if that is less. The contact angle follows from it by the Young–Dupré equation.", "method": "r²SCAN+rVV10 with PAW at 450 eV, in the DFT code. The learned potential PET-MAD searched for the face's reconstruction and the film's placing, and DFT relaxed the lowest that it found, with the ceramic's lower half held and the film's outer layers rigid. There is no dipole correction. Each material's crystal and surface energy, and an insulator's band edges, were calculated once beforehand, and aren't among this design's timed runs.", "check_against_measurements": {"summary": "The work of adhesion was compared with published wetting, mostly read at second hand (Harding 1970, Ogino 1973, Li 1992, Gladkikh 2015, and others). Nearly all is of liquid drops, whose works were divided by 0.78, the median ratio of the liquids' measured tensions to the calculated surface energies. On 46 pairs, changes were 0.73 J/m² off, against 0.84 for predicting none, but changes of substrate alone were no better than predicting none, and Fe, Co and Ni on silica came out about 1 J/m² too low. So the least change is supported only for a change of metal. A single contact angle, fitted to all pairs, does better, at 0.60. Pairs that reacted in the laboratory were left out, though some are allowed here, such as Ti on MgO. The angle was not scored, and the height and the barrier are unchecked. Three pairs that were found later, on Y₂O₃ and BaTiO₃, were missed by 0.4 to 0.6 J/m², and leave those figures nearly as they are. Only 16 of the listed crystals were compared, so the rest are unchecked, as are films of Sb, Bi and compounds.", "properties": {"work of adhesion": {"bar": "missed, with an error in a change of 0.73 J/m² where at most 0.45 was allowed, and 73% of signs right where 80% were needed", "least_change_taken_as_resolved": "0.8 J/m²"}}, "failed": {"a work of adhesion's change between two substrates": "an error in a change of 0.68 J/m², against a bar of 0.45 and 0.60 for predicting no change"}}, "warnings": ["PET-MAD has no spin and distorts iron films, so this placing is little better than random. A defect left in the film can lower the work by about 0.25 J/m².", "The pair was screened for reactions by a potential with no spin, which can miss this metal's."], "work_of_adhesion_J_per_m2": 0.63, "work_to_part_J_per_m2": 0.63, "work_to_part_before_sides_relax_J_per_m2": 0.85, "work_to_part_by_PET_MAD_J_per_m2": 0.55, "given_back_as_sides_relax_J_per_m2": {"film": 0.11, "ceramic": 0.11}, "contact_angle_degrees": 141, "metal_surface_energy_J_per_m2": 2.84, "ceramic_surface_energy_mean_of_both_faces_J_per_m2": 0.86, "first_layer_above_highest_ceramic_atom_angstrom": 2.35, "first_layer_to_nearest_ceramic_atom": {"Fe–F": {"least_angstrom": 2.12, "mean_angstrom": 2.9, "film_atoms": 14, "film_atoms_near_the_least": 3, "near_means_within_angstrom": 0.35}, "Fe–Ca": {"least_angstrom": 2.98, "mean_angstrom": 3.34, "film_atoms": 14, "film_atoms_near_the_least": 9, "near_means_within_angstrom": 0.35}}, "in_the_top_angstrom_of_a_cell_of_the_bare_face": "2 F and 1 Ca", "area_angstrom2": 83.0, "film_principal_strains": [0.0632, -0.0326], "angle_as_laid_between_film_shortest_in_plane_bond_and_face_shortest_repeat_degrees": 49.7, "k_mesh": [3, 3, 1], "electron_barrier_with_HSE06_edges_eV": 3.84, "ceramic_HSE06_gap_on_its_mesh_eV": 9.53, "barrier_range_over_the_middle_atoms_eV": 0.43, "barrier_definition": "The bulk's HSE06 conduction edge, lined up on the electrostatic potential at the slab's middle atoms, less the slab's r²SCAN+rVV10 Fermi level. The range is the span of those atoms' line-ups. That span is between single sites of a thin, relaxed slab, and isn't the mean's error. In 173 test designs the innermost atoms alone moved the mean by at most about 0.25 eV.", "bulk_HSE06_and_r2SCAN_edges_seconds_on_16_CPUs": 4, "structure_relaxed_by_PET_MAD": {"cell_angstrom": [[7.66, 5.416, 0.0], [-7.66, 5.416, 0.0], [0.0, 0.0, 26.87]], "elements": ["F", "F", "F", "F", "F", "F", "F", "F", "Ca", "Ca", "Ca", "Ca", "F", "F", "F", "F", "F", "F", "F", "F", "Ca", "Ca", "Ca", "Ca", "F", "F", "F", "F", "F", "F", "F", "F", "Ca", "Ca", "Ca", "Ca", "F", "F", "F", "F", "F", "F", "F", "F", "Ca", "Ca", "Ca", "Ca", "F", "F", "F", "F", "F", "F", "F", "F", "Ca", "Ca", "Ca", "Ca", "Fe", "Fe", "Fe", "Fe", "Fe", "Fe", "Fe", "Fe", "Fe", "Fe", "Fe", "Fe", "Fe", "Fe", "Fe", "Fe", "Fe", "Fe", "Fe", "Fe", "Fe", "Fe", "Fe", "Fe", "Fe", "Fe", "Fe", "Fe", "Fe", "Fe", "Fe", "Fe", "Fe", "Fe", "Fe", "Fe", "Fe", "Fe", "Fe", "Fe", "Fe", "Fe", "Fe", "Fe", "Fe", "Fe", "Fe", "Fe", "Fe", "Fe", "Fe", "Fe", "Fe", "Fe", "Fe", "Fe"], "positions_angstrom": [[5.745, 4.127, 5.501], [1.915, 4.127, 5.501], [-5.745, 4.127, 5.501], [-1.915, 4.127, 5.501], [-1.915, 6.711, 5.5], [-5.745, 6.711, 5.5], [1.915, 6.711, 5.5], [5.744, 6.711, 5.5], [-3.83, 5.419, 5.657], [-0.0, 0.002, 5.657], [-0.0, 5.419, 5.657], [3.83, 5.419, 5.657], [-3.83, 6.778, 7.443], [-0.0, 1.362, 7.443], [-0.0, 6.778, 7.443], [3.83, 6.778, 7.443], [3.83, 4.058, 7.443], [-0.0, 4.058, 7.443], [-0.0, 9.474, 7.443], [-3.83, 4.058, 7.443], [-1.915, 8.126, 7.361], [1.915, 2.71, 7.361], [1.915, 8.126, 7.361], [-1.915, 2.71, 7.361], [5.745, 4.062, 9.341], [1.915, 4.062, 9.341], [-5.745, 4.062, 9.341], [-1.915, 4.062, 9.341], [-1.915, 6.77, 9.341], [1.915, 1.354, 9.341], [1.915, 6.77, 9.341], [-1.915, 1.354, 9.341], [-3.83, 5.416, 9.342], [0.0, 0.0, 9.342], [-0.0, 5.416, 9.342], [3.83, 5.416, 9.342], [-3.838, 6.77, 11.33], [0.122, 1.39, 11.281], [-0.081, 6.799, 11.298], [3.808, 6.787, 11.214], [3.86, 4.058, 11.392], [0.022, 4.087, 11.323], [-0.154, 9.497, 11.314], [-3.729, 4.048, 11.293], [-1.943, 8.1, 11.206], [1.937, 2.742, 11.305], [1.904, 8.138, 11.26], [-1.881, 2.689, 11.225], [5.772, 4.32, 13.747], [1.826, 4.037, 13.471], [-5.78, 4.188, 13.007], [-1.752, 4.056, 13.532], [-2.006, 6.696, 13.494], [-5.599, 6.765, 13.528], [1.916, 6.765, 13.132], [5.748, 6.758, 13.006], [-3.83, 5.335, 13.136], [0.015, 0.062, 13.1], [0.029, 5.472, 13.15], [3.826, 5.534, 13.123], [7.898, 11.314, 15.972], [6.236, 9.413, 15.628], [4.603, 7.448, 15.782], [10.948, 10.858, 15.955], [5.43, 11.831, 15.611], [3.661, 9.663, 15.866], [2.032, 7.857, 15.781], [4.067, 13.966, 15.887], [2.314, 12.182, 15.606], [0.983, 10.1, 15.834], [7.184, 13.608, 15.782], [9.178, 9.15, 15.597], [-0.161, 12.451, 15.81], [-1.787, 10.468, 15.681], [9.343, 10.489, 17.537], [7.668, 8.661, 17.451], [6.007, 6.612, 17.494], [4.558, 4.654, 17.566], [6.387, 10.868, 17.508], [5.025, 8.91, 17.531], [3.284, 7.058, 17.581], [5.593, 13.187, 17.498], [3.83, 11.399, 17.441], [2.21, 9.327, 17.564], [0.595, 7.464, 17.591], [2.571, 13.612, 17.488], [1.14, 11.67, 17.527], [-0.559, 9.746, 17.524], [8.045, 11.434, 19.351], [6.404, 9.5, 19.351], [4.762, 7.566, 19.351], [10.781, 11.048, 19.351], [5.31, 11.821, 19.351], [3.668, 9.887, 19.351], [2.027, 7.953, 19.351], [4.215, 14.142, 19.351], [2.574, 12.208, 19.351], [0.933, 10.274, 19.351], [6.951, 13.756, 19.351], [9.139, 9.113, 19.351], [-0.162, 12.595, 19.351], [-1.803, 10.661, 19.351], [9.413, 11.241, 21.37], [7.772, 9.307, 21.37], [6.13, 7.372, 21.37], [4.489, 5.438, 21.37], [6.677, 11.628, 21.37], [5.036, 9.694, 21.37], [3.395, 7.759, 21.37], [5.583, 13.949, 21.37], [3.942, 12.015, 21.37], [2.3, 10.08, 21.37], [0.659, 8.146, 21.37], [2.848, 14.336, 21.37], [1.206, 12.402, 21.37], [-0.435, 10.467, 21.37]]}, "structure_relaxed_by_DFT": {"cell_angstrom": [[7.66, 5.416, 0.0], [-7.66, 5.416, 0.0], [0.0, 0.0, 26.87]], "elements": ["F", "F", "F", "F", "F", "F", "F", "F", "Ca", "Ca", "Ca", "Ca", "F", "F", "F", "F", "F", "F", "F", "F", "Ca", "Ca", "Ca", "Ca", "F", "F", "F", "F", "F", "F", "F", "F", "Ca", "Ca", "Ca", "Ca", "F", "F", "F", "F", "F", "F", "F", "F", "Ca", "Ca", "Ca", "Ca", "F", "F", "F", "F", "F", "F", "F", "F", "Ca", "Ca", "Ca", "Ca", "Fe", "Fe", "Fe", "Fe", "Fe", "Fe", "Fe", "Fe", "Fe", "Fe", "Fe", "Fe", "Fe", "Fe", "Fe", "Fe", "Fe", "Fe", "Fe", "Fe", "Fe", "Fe", "Fe", "Fe", "Fe", "Fe", "Fe", "Fe", "Fe", "Fe", "Fe", "Fe", "Fe", "Fe", "Fe", "Fe", "Fe", "Fe", "Fe", "Fe", "Fe", "Fe", "Fe", "Fe", "Fe", "Fe", "Fe", "Fe", "Fe", "Fe", "Fe", "Fe", "Fe", "Fe", "Fe", "Fe"], "positions_angstrom": [[5.745, 4.127, 5.501], [1.915, 4.127, 5.501], [-5.745, 4.127, 5.501], [-1.915, 4.127, 5.501], [-1.915, 6.711, 5.5], [-5.745, 6.711, 5.5], [1.915, 6.711, 5.5], [5.744, 6.711, 5.5], [-3.83, 5.419, 5.657], [-0.0, 0.002, 5.657], [-0.0, 5.419, 5.657], [3.83, 5.419, 5.657], [-3.83, 6.778, 7.443], [-0.0, 1.362, 7.443], [-0.0, 6.778, 7.443], [3.83, 6.778, 7.443], [3.83, 4.058, 7.443], [-0.0, 4.058, 7.443], [-0.0, 9.474, 7.443], [-3.83, 4.058, 7.443], [-1.915, 8.126, 7.361], [1.915, 2.71, 7.361], [1.915, 8.126, 7.361], [-1.915, 2.71, 7.361], [5.745, 4.062, 9.341], [1.915, 4.062, 9.341], [-5.745, 4.062, 9.341], [-1.915, 4.062, 9.341], [-1.915, 6.77, 9.341], [1.915, 1.354, 9.341], [1.915, 6.77, 9.341], [-1.915, 1.354, 9.341], [-3.83, 5.416, 9.342], [0.0, 0.0, 9.342], [0.0, 5.416, 9.342], [3.83, 5.416, 9.342], [-3.879, 6.758, 11.252], [0.093, 1.356, 11.271], [-0.05, 6.81, 11.205], [3.856, 6.787, 11.192], [3.783, 4.055, 11.302], [0.026, 4.077, 11.266], [-0.074, 9.466, 11.224], [-3.733, 4.022, 11.22], [-1.953, 8.124, 11.313], [1.918, 2.704, 11.319], [1.916, 8.118, 11.227], [-1.865, 2.686, 11.272], [5.713, 4.079, 13.31], [1.748, 3.99, 13.414], [-5.739, 4.137, 12.969], [-1.777, 4.02, 13.344], [-1.982, 6.703, 13.152], [-5.606, 6.729, 13.427], [1.924, 6.664, 12.994], [5.777, 6.677, 13.055], [-3.796, 5.319, 13.032], [0.016, -0.052, 13.048], [-0.018, 5.516, 13.044], [3.845, 5.478, 13.047], [7.914, 11.247, 15.99], [6.184, 9.358, 15.555], [4.567, 7.373, 15.817], [10.657, 10.868, 15.951], [5.188, 11.654, 15.796], [3.541, 9.741, 15.942], [1.912, 7.762, 15.672], [4.067, 13.984, 15.826], [2.435, 12.03, 15.594], [0.814, 10.1, 15.934], [6.923, 13.556, 15.758], [9.028, 9.035, 15.466], [-0.32, 12.423, 15.902], [-1.923, 10.462, 15.723], [9.29, 11.06, 17.872], [7.655, 9.126, 17.701], [5.987, 7.201, 17.81], [4.387, 5.247, 17.825], [6.517, 11.45, 17.832], [4.948, 9.508, 17.798], [3.248, 7.592, 17.802], [5.462, 13.761, 17.762], [3.795, 11.849, 17.774], [2.178, 9.915, 17.857], [0.55, 7.97, 17.794], [2.691, 14.163, 17.75], [1.099, 12.231, 17.776], [-0.584, 10.304, 17.816], [7.92, 11.251, 19.837], [6.278, 9.317, 19.837], [4.637, 7.382, 19.837], [10.655, 10.864, 19.837], [5.184, 11.638, 19.837], [3.543, 9.704, 19.837], [1.901, 7.769, 19.837], [4.09, 13.959, 19.837], [2.448, 12.025, 19.837], [0.807, 10.091, 19.837], [6.825, 13.572, 19.837], [9.014, 8.93, 19.837], [-0.287, 12.412, 19.837], [-1.928, 10.478, 19.837], [9.287, 11.058, 21.856], [7.646, 9.123, 21.856], [6.005, 7.189, 21.856], [4.363, 5.255, 21.856], [6.552, 11.445, 21.856], [4.91, 9.51, 21.856], [3.269, 7.576, 21.856], [5.458, 13.766, 21.856], [3.816, 11.832, 21.856], [2.175, 9.897, 21.856], [0.534, 7.963, 21.856], [2.722, 14.153, 21.856], [1.081, 12.218, 21.856], [-0.561, 10.284, 21.856]]}, "notes_on_the_results": {"warnings": ["The ceramic's top, from which the height is taken, is at its highest F, and 0.25 Å above the bare face's. Of the atoms in its outer 1 Å, 4 of 8 F have risen by 0.13 to 0.25 Å and 3 of 8 F have sunk by 0.13 to 0.21 Å. The rest have kept their heights within 0.1 Å."]}, "run_times": ["search of a film's placings with PET-MAD (116 atoms): 84 s on 16 vCPUs (AMD EPYC).", "r²SCAN+rVV10 relaxation of a slab (116 atoms): 1,366 s on 60 vCPUs (Intel Xeon).", "r²SCAN+rVV10 relaxation of a slab, 5 runs (56 to 60 atoms): 45 to 661 s each on 16 vCPUs (AMD EPYC).", "r²SCAN+rVV10 levels of a slab (116 atoms): 89 s on 60 vCPUs (AMD EPYC)."]}